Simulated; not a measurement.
{"formula": "Sr2Pd4GaGe3", "space_group": "P-4m2", "property": "plasma frequency and Fermi velocity", "method": {"name": "r²SCAN", "program": "The DFT code and BoltzTraP2 26.3.1", "known_error": "In our tests on 28 metals, its plasma frequencies missed the measured ones by 13% in the median and were mostly too high, most of all in the magnets Fe and FeSn, at 1.7 and 2.6 times the measured."}, "notes": ["BoltzTraP2 interpolated the bands from 1672 irreducible k-points. The sums over the Fermi surface are at 300 K, without spin–orbit coupling. The plasma frequency is Drude's, unscreened. All electrons are taken to have one mean free path λ, which isn't calculated. Correlations that make electrons heavier are left out."], "structure": {"cell": {"a": 4.381, "c": 10.296}, "sites": [["Sr", "2g", 0, 0.5, 0.2509], ["Pd", "1a", 0, 0, 0], ["Pd", "1b", 0.5, 0.5, 0], ["Pd", "2g", 0, 0.5, 0.6292], ["Ga", "1c", 0.5, 0.5, 0.5], ["Ge", "1d", 0, 0, 0.5], ["Ge", "2g", 0, 0.5, 0.8766]], "relaxed_in": "r²SCAN", "starting_structure": "a calculated one from the Alexandria database"}, "values": {"plasma_frequency_eV": 4.8, "rms_fermi_velocity_1e5_m_per_s": 5.89, "resistivity_times_mean_free_path_1e-16_ohm_m2": 13.0, "lowest_plasma_frequency_eV": 3.57, "highest_plasma_frequency_eV": 5.31, "resistivity_times_mean_free_path_along_best_axis_1e-16_ohm_m2": 10.3, "resistivity_times_mean_free_path_along_worst_axis_1e-16_ohm_m2": 27.5}, "ground_state": {"method": "r²SCAN", "program": "dft", "energy_above_hull_meV_per_atom": 20, "magnetic_order": "none"}, "notes_on_the_results": {"notes": ["The plasma frequency is 5.31 eV in the ab plane and 3.57 along c, with a root mean square of 4.80. On their own k-mesh, these sums have 0.50 states per eV and atom at the Fermi level.", "The resistivity times λ is 10.3 × 10⁻¹⁶ Ω m² in the ab plane and 27.5 along c, with a harmonic mean of 13.0."]}, "run_times": {"this_property": ["r²SCAN single point with band energies (10 atoms, 256 k-points, bands at 50 k-points): 44 s on 4 vCPUs (AMD EPYC).", "r²SCAN single point with band energies, 9 runs (10 atoms, 256 k-points): from 15 s (bands at 115 k-points) to 37 s (bands at 836 k-points) on 16 vCPUs (AMD EPYC), summing to 4.4 min.", "BoltzTraP2, band interpolation and Boltzmann transport, 5 runs (10 atoms, 8 bands): from 7 s (50 irreducible k-points) to 29 s (1,672 irreducible k-points) on 4 vCPUs (AMD EPYC), summing to 62 s.", "Together these used 77 vCPU-minutes."]}}